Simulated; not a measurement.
{"film": "amorphous In–Ga–Zn oxide (In:Ga:Zn = 2:1:1)", "defect": "two H in an oxygen vacancy", "method": "Plane-wave PAW DFT in VASP 6.6.1, with the potentials In_d, Ga_d_GW, Zn, O and H, at 450 eV, in a periodic amorphous cell of about 72 metal atoms, made self-consistent at the one k-point (¼, ¼, ¼). Each run begins with a rough one in PBEsol, which in a charged cell gives a BRMIX warning, as it starts from neutral atoms. Every run is a single point at a structure that r²SCAN relaxed in our DFT code, in a cell that a learned potential had quenched. A defect's structure is a minimum from a search about one site. It needn't be the lowest there, nor its charge the stable one. The cell has one defect for about 100 O, and a uniform background cancels any charge. Its O are matched to the perfect film's by the least movement, which also names any vacant site, and a distance from the defect is from the nearest of that site and its H. r²SCAN and LAK are meta-GGAs, and HSE06 is a screened hybrid. A quadrupole coupling, as NMR sees it, is C_Q = eQV_zz/h, where V_zz is the largest principal value in size of the electric field gradient at the nucleus, with the atoms at rest and no spin. η is that tensor's asymmetry, from 0 to 1, and near 1 the sign of C_Q means little. Q is 2.85783 for ²H, −25.58 for ¹⁷O, 772 for ¹¹⁵In, 107 for ⁷¹Ga and 122 for ⁶⁷Zn, in mb (Pyykkö, Mol. Phys. 116, 1328, 2018), the last good to 8%. The cores are frozen, so their polarisation is left out. The atoms described are any H, any hydroxyl's O, the nearest metal to any H on metal and, where electrons are trapped, the nearby metal or pair of metals whose spheres gain most s electrons in r²SCAN. Beside an H, those must also match the metals that hold the electrons in our DFT code. If that leaves no O or no metal, the most changed one is added, which is that within 4 Å whose 1s level the defect moves most, up or down. In, Ga and Zn count as bonded to O within 2.65, 2.35 and 2.5 Å, and to H within 2.45, 2.2 and 2.25, and H to O within 1.3. Sites with no such form, which can be most of them, give no value. Two sites that lead to one form count once, and a quantity is over those that have it in all its methods.", "film's_making": "The film is modelled by 8 cubic, periodic and stoichiometric cells of 171 atoms, with no surface and no hydrogen of their own. A learned potential cooled each from a melt, at 10 K/ps from 1,900 to 700 K, at no pressure. r²SCAN relaxed the cells to zero pressure, though a cube keeps a shear stress of about 1 GPa, and aged them: it put a vacancy (neutral, and +2) or a proton at each O, or a hydride beside each metal atom, relaxed, undid that and relaxed again, and kept any form that was over 0.04 eV lower with no O–O or metal–metal bond. A wider search can still find lower ones. A sputtered or ALD film isn't made so, and its structure may differ.", "known_errors": "Against PySCF's r²SCAN with all electrons in 11 small molecules, the gradients at In, Ga and Zn were on average 10 to 12% too small with the usual potentials, and 2 to 4% with semicore ones, which free the next s and p shells. With either they were about 4% too small at O, and 3% too large at H. In four cells of amorphous InGaZnO₄, semicore potentials raised In's by 10%, Ga's by 9% and Zn's by 4%. No value here is corrected for that. In five defects' cells with the usual potentials, a cutoff of 600 eV or four k-points moved an element's in r²SCAN by under 1% on average. No larger cell was tried, and no second code has repeated a film.", "lab_check": "Against seven measured couplings of Zn, Ga and O in crystalline oxides and hydroxides, r²SCAN's median miss was 20%, which misses our bar of 15%, LAK's 20% and HSE06's 18%. r²SCAN's were 20 to 26% too small at three Ga, 43% at the one Zn, and up to 17% too large at three O. With semicore potentials, which we tried afterwards, its median miss was 18%. We found none at In or H, or in a film.", "summary_of": "Quadrupole couplings", "density_g/cm³": 6.1, "cells": 8, "the size of ²H's C_Q at a hydroxyl's H at charge +2, in MHz": {"values": 8, "how_many_of_those_are_of_a_form_that": {"leaves a lasting rearrangement of the film": 1}, "mean": {"r²SCAN": 0.239, "LAK": 0.238, "HSE06": 0.24}, "standard_deviation": {"r²SCAN": 0.042, "LAK": 0.043, "HSE06": 0.043}, "least": {"r²SCAN": 0.177, "LAK": 0.174, "HSE06": 0.177}, "most": {"r²SCAN": 0.29, "LAK": 0.291, "HSE06": 0.292}}, "the size of ²H's C_Q at an H on metal at charge +2, in MHz": {"values": 8, "how_many_of_those_are_of_a_form_that": {"leaves a lasting rearrangement of the film": 1}, "mean": {"r²SCAN": 0.049, "LAK": 0.05, "HSE06": 0.05}, "standard_deviation": {"r²SCAN": 0.024, "LAK": 0.025, "HSE06": 0.025}, "least": {"r²SCAN": 0.027, "LAK": 0.027, "HSE06": 0.028}, "most": {"r²SCAN": 0.084, "LAK": 0.086, "HSE06": 0.087}}, "the size of ²H's C_Q at an H on metal at charge 0, in MHz": {"values": 16, "how_many_of_those_are_of_a_form_that": {"leaves a lasting rearrangement of the film": 4}, "mean": {"r²SCAN": 0.059, "LAK": 0.061, "HSE06": 0.06}, "standard_deviation": {"r²SCAN": 0.021, "LAK": 0.022, "HSE06": 0.021}, "least": {"r²SCAN": 0.026, "LAK": 0.027, "HSE06": 0.027}, "most": {"r²SCAN": 0.089, "LAK": 0.092, "HSE06": 0.092}, "mean_by_the_atom's_neighbours,_or_for_a_hydroxyl's_H_by_its_O's": {"In2 (4 values)": {"r²SCAN": 0.06, "LAK": 0.063, "HSE06": 0.062}, "In2Zn (3 values)": {"r²SCAN": 0.042, "LAK": 0.044, "HSE06": 0.044}}}, "the size of ¹¹⁵In's C_Q at the nearest metal to an H on metal at charge 0, in MHz": {"values": 8, "how_many_of_those_are_of_a_form_that": {"leaves a lasting rearrangement of the film": 2}, "mean": {"r²SCAN": 254, "LAK": 252, "HSE06": 267}, "standard_deviation": {"r²SCAN": 86, "LAK": 85, "HSE06": 90}, "least": {"r²SCAN": 114, "LAK": 114, "HSE06": 121}, "most": {"r²SCAN": 379, "LAK": 374, "HSE06": 398}, "mean_by_the_atom's_neighbours,_or_for_a_hydroxyl's_H_by_its_O's": {"4 O and 1 H (5 values)": {"r²SCAN": 278, "LAK": 277, "HSE06": 292}, "5 O and 1 H (3 values)": {"r²SCAN": 214, "LAK": 212, "HSE06": 224}}}, "the size of ¹⁷O's C_Q at a hydroxyl's O at charge +2, in MHz": {"values": 8, "how_many_of_those_are_of_a_form_that": {"leaves a lasting rearrangement of the film": 1}, "mean": {"r²SCAN": 5.88, "LAK": 6.08, "HSE06": 5.9}, "standard_deviation": {"r²SCAN": 0.77, "LAK": 0.72, "HSE06": 0.8}, "least": {"r²SCAN": 4.65, "LAK": 4.94, "HSE06": 4.64}, "most": {"r²SCAN": 6.68, "LAK": 7.03, "HSE06": 6.67}}, "the size of ¹⁷O's C_Q at the most changed O within 4 Å at charge 0, in MHz": {"values": 8, "how_many_of_those_are_of_a_form_that": {"leaves a lasting rearrangement of the film": 2}, "mean": {"r²SCAN": 2.66, "LAK": 2.52, "HSE06": 2.78}, "standard_deviation": {"r²SCAN": 0.96, "LAK": 0.92, "HSE06": 0.99}, "least": {"r²SCAN": 1.51, "LAK": 1.43, "HSE06": 1.58}, "most": {"r²SCAN": 4.5, "LAK": 4.2, "HSE06": 4.7}}, "the size of ⁶⁷Zn's C_Q at the nearest metal to an H on metal at charge 0, in MHz": {"values": 4, "mean": {"r²SCAN": 22.6, "LAK": 22.9, "HSE06": 23.2}, "standard_deviation": {"r²SCAN": 6.2, "LAK": 6.2, "HSE06": 6.5}, "least": {"r²SCAN": 18.1, "LAK": 18.3, "HSE06": 18.6}, "most": {"r²SCAN": 31.7, "LAK": 32.0, "HSE06": 32.8}}, "the size of ⁷¹Ga's C_Q at the nearest metal to an H on metal at charge 0, in MHz": {"values": 4, "how_many_of_those_are_of_a_form_that": {"leaves a lasting rearrangement of the film": 2}, "mean": {"r²SCAN": 24.0, "LAK": 24.1, "HSE06": 24.6}, "standard_deviation": {"r²SCAN": 5.4, "LAK": 5.3, "HSE06": 5.5}, "least": {"r²SCAN": 20.7, "LAK": 21.0, "HSE06": 21.3}, "most": {"r²SCAN": 32.1, "LAK": 31.9, "HSE06": 32.8}}}